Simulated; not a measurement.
{"formula": "Ta2RuPt", "space_group": "I4/mmm", "property": "orbital make-up of the electronic states", "method": {"name": "r²SCAN, with Löwdin's projections of the states", "program": "our DFT code", "known_error": "In our tests on 61 crystals, our DFT code and VASP agreed within 0.05 eV on a centre and 1 point on a share nine times in ten, but another choice of orbitals often changes a share by 10 to 60% of itself, and typically moves a centre by 0.1 eV, or by 0.3 for an early metal's d and 0.7 for a metal's p."}, "notes": ["Our DFT code projects the states on free atoms' orbitals, made orthogonal by Löwdin's method, and our own script averages over energy, so counts and shares are approximate.", "A shell's centre is the mean energy of the middle 80% of its filled states, over all its element's atoms, and its marks are the means around their 10% and 90% points. Its count includes its share of the bonds, so a formally empty shell has one too.", "Energies are from the Fermi level, and states are counted down to −12 eV, or −17 for Ta 5d. A shell may have gaps between its marks, so its centre is a mean and needn't be a level. Weight in a distant band can pull a mark far out, and the centre too.", "Densities of states are of both spins, and are converged to about 5%, except beside narrow peaks and in dips. Those at the Fermi level are averaged over about 0.1 eV, so beside a steep edge they take in its tail.", "The rest of the states lies in shells that aren't named, such as most elements' outer s, or in no orbital, as between the atoms. Most metals' empty p shells aren't projected on, so their neighbours' counts and shares take in part of that weight.", "These states are calculated without spin–orbit coupling, which would split Pt 5d and Ta 5d."], "structure": {"cell": {"a": 4.066, "c": 7.705}, "sites": [["Ta", "4d", 0, 0.5, 0.25], ["Ru", "2a", 0, 0, 0], ["Pt", "2b", 0, 0, 0.5]], "relaxed_in": "r²SCAN", "starting_structure": "a calculated one from the Alexandria database"}, "values": {"filled_shells": {"Ta 5d": {"electrons_per_atom": 3.9, "centre_eV": -2.7, "lower_mark_eV": -5.6, "upper_mark_eV": -0.4}, "Ru 4d": {"electrons_per_atom": 7.3, "centre_eV": -2.61, "lower_mark_eV": -5.2, "upper_mark_eV": -1.0}, "Pt 5d": {"electrons_per_atom": 8.8, "centre_eV": -4.31, "lower_mark_eV": -5.7, "upper_mark_eV": -1.7}}, "states_at_the_fermi_level_per_eV_per_atom": 0.61, "mean_states_per_eV_per_atom_in_ranges_from_the_fermi_level": {"−1.5 to 0 eV": 0.9, "−0.3 to 0 eV": 0.7, "0 to 0.3 eV": 0.61, "0 to 1.5 eV": 0.56}, "shares_at_the_fermi_level_percent": {"Ta 5d": 63, "Ru 4d": 17, "Pt 5d": 7, "the rest": 12}, "states_at_the_fermi_level_per_eV_per_atom_of_its_element": {"Ta 5d": 0.78, "Ru 4d": 0.43, "Pt 5d": 0.18}}, "ground_state": {"method": "r²SCAN", "program": "our DFT code", "energy_above_hull_meV_per_atom": 41, "magnetic_order": "none"}, "notes_on_the_results": {"notes": ["Within 1.5 eV of the Fermi level the density of states, per eV and atom and averaged over about 0.1 eV, is highest (1.07) at −0.80 eV. Within 1.5 eV of the Fermi level it is lowest (0.41) at +0.90 eV."]}, "run_times": {"this_property": ["Our DFT code, r²SCAN single point with density of states (4 atoms, 10×10×10 k-mesh, 18×18×18 k-mesh for the density of states): 22 s on 4 vCPUs (AMD EPYC)."]}}